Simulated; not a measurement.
{"what": "Modifying a surface, as before an etch: OH replaced by Cl, on a rearranged form of hydroxylated α-Al₂O₃(1-102), with terminal OH and bridging OH", "coverage": "2 exchanges in the cell, which is 1.6 per nm², or 2/5 for each (1×1) cell of the unreconstructed face", "series": "The coverage changes, through 1, 2, 4 and 6 in the cell.", "method": "Plane-wave PAW DFT in our DFT code, with a smooth cutoff centred on 570 eV, a Γ-centred 2×2 mesh, a dipole correction, and Gaussian smearing of 0.02 eV, extrapolated to zero. Slabs and gases were relaxed in r²SCAN+rVV10. RPBE, rev-vdW-DF2 and HSE06 are single points on the r²SCAN+rVV10 structures and lattice, and of those only rev-vdW-DF2 has dispersion. The cell keeps the untreated lattice, so a modified layer can be strained. Energies have no zero-point, thermal or spin–orbit terms, and none is a barrier. Each slab's energy had a search for lower electronic states, spin-polarised ones included (a lighter one in HSE06). Each gas is the lowest of a few shapes, in each functional's own lowest spin, which needn't be the measured ground state.", "starting_surface": "Al₆₀H₂₀O₁₀₀, over 121.7 Å². The slab was cut from the bulk crystal, with 3 layers of five planes, of which the lowest is held. Water was split on it, at places that were sought with the learned potential PET-MAD and ranked in r²SCAN+rVV10. Its back has the same ending, which is held too. All that, and any count in its name, describes the surface as it was first made. A further search with nothing added, on learned potentials and then in DFT, found a rearranged form, which is the start here. Its energy against the first, in eV a cell, is -0.35 in r²SCAN+rVV10, +0.01 in RPBE and -0.27 in rev-vdW-DF2. Back bonds broken: none. New ones: none. It has 4 fewer OH and 2 more H₂O. A real surface needn't have this form.", "search": "Basin hopping with short anneals, on the learned potentials PET-MAD-XS and PET-MAD-S (1.6), which have no spin, tried 5,066 structures, with the added atoms on the surface, in its bonds and beneath it. The lowest from a search that began on the surface as it was first made was a start and a candidate too. The lowest structures with other added elements were also tried here, first on a learned potential. The surface's own atoms could move, but none was added or lost beyond the exchange, which fixes only the net composition. A structure didn't count if a molecule had come off (but for a hydride that hydrogen bonds hold), if two like added atoms had bonded, if one lay among the held atoms, or if it stood over 6 Å above the starting top. DFT calculated 19 of them and relaxed 18, with PET-MAD-S choosing the optimiser's steps. The lowest in this cell needn't be the real surface's form, nor one that it can reach.", "known_errors": "This surface's values haven't been checked against measurements. On elemental metals, r²SCAN+rVV10 overbound 14 measured adatoms by a mean 12% of their bonds (0.41 eV), and RPBE erred by 5%. Against nine measured enthalpies of reactions among main-group gases, the bare electronic energies were off by a mean 2% (0.16 eV) in r²SCAN+rVV10, 8% in RPBE, 5% in rev-vdW-DF2 and 2% in HSE06. Against four of tungsten's fluorides, which also lack spin–orbit coupling, r²SCAN+rVV10 overbound by a mean 7% (0.9 eV). Removal energies haven't been checked against measurements, and aren't etch rates. They can jump by several eV between coverages, with how well the hole heals. Of about 1,600 whose remaining atoms another calculation also reached, a fifth were over 10% lower with the rest in its lowest known form. RPBE's removal energies can be far below the others'. In one test each on Si, TiN and HfO₂, relaxing the slabs in RPBE at its own volume raised them by 1, 5 and 19% (up to 0.65 eV), which closed under a fifth of that difference. A second search, twice as hard and from another seed, ended over 0.05 eV a cell above or below the first in 3 of 78 plain overlayers, and in 33 of 76 rebuilt layers. Those 33 differed by a median 3% of the mean reaction energy (0.04 eV), and four by over 10%. On the same structures and one k-point, VASP differed from our DFT code by a mean 0.7% in both 173 reaction energies (0.01 eV) and 100 removal energies (0.03 eV).", "lowest_structure_in_r²SCAN+rVV10": "The added atoms lie on the surface, and break none of its back bonds. The starting surface had 1 H₂O more.", "reaction_energies_eV (negative is downhill)": [{"reaction": "OH(surface) + HCl(g) → Cl(surface) + H₂O(g)", "mean_from_the_starting_surface": {"r²SCAN+rVV10": -0.3, "RPBE": -0.34, "rev-vdW-DF2": -0.26, "HSE06": -0.33}, "methods_on_its_sign": "they agree", "mean_from_1_to_2_in_the_cell": {"r²SCAN+rVV10": -0.28, "RPBE": -0.39, "rev-vdW-DF2": -0.24, "HSE06": -0.33}}, {"reaction": "OH(surface) + 1/2 Cl₂(g) → Cl(surface) + 1/2 O₂(g) + 1/2 H₂(g)", "mean_from_the_starting_surface": {"r²SCAN+rVV10": 1.22, "RPBE": 1.11, "rev-vdW-DF2": 1.3, "HSE06": 1.31}, "methods_on_its_sign": "they agree"}], "the_modified_layer": {"about": "All in r²SCAN+rVV10, as means over each group. For the surface's own atoms, two numbers are the values before and after the modification. Bonds are judged by distance. A back bond joins two of the starting surface's atoms, other than H and terminal groups, and counts as broken once it's 25% longer or another atom has gone into it. ICOHP (more negative for a stronger covalent bond, and not a bond energy) and the bond order ICOBI come from our DFT code's own, still provisional projection, and compare only between bonds of the same elements. Bader's charges are left out where their basins are in doubt. Löwdin's depend on the projection, and show only trends.", "added_atoms": [{"atoms": "2 Cl, bonded to 1 Al", "height_over_those_Å": 2.02, "Bader_charge_e": -0.82, "Löwdin_charge_e": -0.35, "Cl–Al": {"length_Å": 2.238, "ICOHP_eV": -6.04, "ICOBI": 0.65}}], "lowest_and_highest_added_atom_over_the_starting_top_Å": [-0.29, -0.27], "mean_distance_to_the_nearest_like_added_atom_Å": {"Cl": 5.12}, "the_surface's_atoms": [{"atoms": "2 Al, bonded to 1 Cl of the added atoms", "rise_Å": 0.32, "Bader_charge_e": [2.58, 2.58], "change_of_Löwdin_charge_e": -0.15, "back_bonds_an_atom": {"before": 5.0, "kept": 5.0}, "kept_back_bonds": {"to": "O", "length_Å": [1.862, 1.957], "ICOHP_eV": [-5.11, -4.19], "ICOBI": [0.461, 0.376]}}], "broken_back_bonds_in_the_cell": 0}, "levels_eV": {"about": "The edges are the highest filled and lowest empty levels on the mesh, from the vacuum over the top face. The whole slab's are often states of its untreated back, so the upper half's take only levels with a third or more of their weight above about the starting slab's middle, and can jump by 1 eV or more as a level crosses that share. They are a thin slab's, which may be surface states, and aren't the bulk's ionisation energy or electron affinity.", "edges": {"r²SCAN+rVV10": {"before": {"whole_slab": [-6.41, -1.4], "upper_half": [-6.41, -1.4]}, "after": {"whole_slab": [-7.01, -2.01], "upper_half": [-7.01, -1.84]}}, "HSE06": {"before": {"whole_slab": [-7.22, -1.23], "upper_half": [-7.22, -1.23]}, "after": {"whole_slab": [-7.84, -1.86], "upper_half": [-7.84, -1.65]}}}, "rise_of_the_vacuum_level_over_the_held_atoms'_potential": {"r²SCAN+rVV10": 0.69, "RPBE": 0.68, "rev-vdW-DF2": 0.65, "HSE06": 0.71}}, "other_structures": {"others_that_r²SCAN+rVV10_relaxed_to_within_0.01_to_0.2_eV_a_cell": 4}, "structure": {"about": "Relaxed in r²SCAN+rVV10, in Cartesian Å, and without its 125 deepest atoms.", "cell": [[10.798, 0.0, 0.0], [0.674, 11.272, 0.0], [0.0, 0.0, 33.0]], "added": ["Cl 1.57 4.85 15.02", "Cl 3.99 9.37 14.99"], "others": ["H 8.28 6.61 15.31", "H 10.46 0.55 15.25", "H 8.77 8.80 14.79", "H 9.49 10.30 14.79", "O 8.66 9.78 14.61", "O 8.32 7.20 14.56", "O 9.90 0.28 14.52", "H 2.68 10.48 13.92", "H 11.06 5.97 13.91", "H 6.83 8.18 13.91", "H 8.66 1.41 13.89", "O 8.31 2.08 13.25", "O 6.54 8.80 13.21", "O 2.37 11.10 13.20", "O 10.76 6.58 13.19", "O 8.83 4.71 13.14", "O 4.61 6.95 13.10", "O 11.24 9.20 13.10", "O 2.20 2.43 13.10", "O 4.17 4.30 13.10", "O 6.36 0.25 13.09", "Al 2.39 4.28 13.02", "Al 8.88 6.56 12.97", "Al 4.68 8.78 12.95", "Al 11.30 11.05 12.94", "Al 8.03 10.04 12.88", "Al 5.49 5.48 12.71", "Al 9.76 3.28 12.67", "Al 1.38 7.78 12.66", "Al 3.15 1.02 12.66", "Al 6.54 2.01 12.65", "O 6.42 3.79 12.21", "O 4.59 10.59 12.20", "O 2.17 6.10 12.18", "O 7.10 6.30 12.18", "O 10.54 1.59 12.18", "O 8.78 8.31 12.17", "O 0.52 4.07 12.17", "O 2.93 8.59 12.15", "O 4.72 1.81 12.14", "O 9.55 10.84 12.14", "Al 7.89 4.68 11.45", "Al 10.28 9.15 11.44", "Al 1.29 2.43 11.44", "Al 5.44 0.07 11.43", "Al 3.71 6.89 11.43", "Al 4.51 3.53 11.41", "Al 7.00 8.01 11.39", "Al 0.39 5.73 11.38", "Al 2.80 10.26 11.36", "Al 8.82 1.22 11.32"]}, "run_times": ["r²SCAN+rVV10 relaxation of the starting surface in our DFT code, with other functionals' single points, 2 runs (180 atoms): 586 to 1,087 s each on 16 vCPUs (AMD EPYC, AMD EPYC 9755).", "r²SCAN+rVV10 relaxations of a gas in our DFT code, with other functionals' single points, 5 runs (2 to 3 atoms): 29 to 800 s each on 8 vCPUs (AMD EPYC).", "relaxations with the treatment undone, on the learned potential PET-MAD-S (1.6): 540 s on 16 vCPUs (AMD EPYC 9755).", "HSE06 single points in our DFT code, from r²SCAN+rVV10's states, 2 runs (178 to 180 atoms): 42 to 47 s each on one H100.", "basin hopping on the learned potentials PET-MAD-XS and PET-MAD-S (1.6), 3 runs (178 atoms): 2,728 to 6,238 s each on 16 vCPUs (AMD EPYC, Intel Xeon).", "r²SCAN+rVV10 relaxations of a coverage's candidates in our DFT code, with other functionals' single points, 2 runs (178 atoms): 1,155 to 9,295 s each on 16 vCPUs (AMD EPYC 9755).", "relaxations with a learned potential, and not DFT (178 atoms): 1 s on one shared H100.", "a look for atoms to remove, on the learned potential PET-MAD-S (1.6): 1 s on 16 vCPUs (Intel Xeon 6975P-C)."]}